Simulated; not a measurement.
{"formula": "Li8SnO6", "space_group": "R-3", "property": "large polarons", "method": {"name": "r²SCAN, by Fröhlich's model and Feynman's solution of it, from the band masses, the Born charges and the vibrations at Γ", "program": "dft", "known_error": "In our tests on six simple semiconductors and halides, the electrons' coupling lay within 20% of the value that follows from measurements in five (listed by Devreese, arXiv:cond-mat/0004497) and was half of it in CuCl (whose measured phonon we took from memory), and holes, edges of d or f bands and compounds of Pb, Bi or Po weren't tested."}, "notes": ["Spin–orbit coupling is left out. Where an edge is made of the levels of Sn, other than s levels, it can change that carrier's mass severalfold, and the other values change with the mass.", "Masses are in electron masses, at the polar phonons' energy from each band edge, and α is the Fröhlich coupling. The model leaves out short-range forces, which can trap a carrier whatever its α.", "Here k is in the reciprocal vectors of the cell that is given.", "The remaining notes are on the crystal's structure and ground state.", "The gap in r²SCAN is typically 20 to 30% too narrow, by our tests."], "values": {"electron_frohlich_coupling": 2.48, "electron_polaron_binding_meV": 200, "electron_polaron_mass_m_e": 1.1, "hole_frohlich_coupling": null, "hole_polaron_binding_meV": null, "hole_polaron_mass_m_e": null, "mean_longitudinal_polar_phonon_meV": 78}, "structure": {"cell": {"a": 5.44, "c": 15.24}, "sites": [["Li", "6c", 0, 0, 0.3449], ["Li", "18f", -0.0195, 0.3552, 0.1205], ["Sn", "3a", 0, 0, 0], ["O", "18f", -0.0125, 0.3039, 0.9188]], "relaxed_in": "r²SCAN", "starting_structure": "a measured one from the Crystallography Open Database"}, "ground_state": {"method": "r²SCAN", "program": "dft", "energy_above_hull_meV_per_atom": 0, "magnetic_order": "none"}, "notes_on_the_results": {"notes": ["ε∞ is 3.06 and ε₀ is 10.7, and 1/ε∞ − 1/ε₀, as a mean over directions, is 0.234. The longitudinal polar modes that screen most lie between 44 and 95 meV.", "Electrons, at Γ: the conductivity mass is 0.65, and α uses ⟨√m⟩² = 0.63. Summed over the polar modes, α is 2.48, and with a mean phonon of 78 meV the length √(ħ/2mω) is 8.8 Å. The polaron is bound by 200 meV, and its mass is 1.1.", "Holes, at a point near k = (0.17, −0.09, 0.79): the conductivity mass is 3.7, and α uses ⟨√m⟩² = 4.1. Summed over the polar modes, α is 6.29, and with a mean phonon of 78 meV the length √(ħ/2mω) is 3.5 Å. The polaron is bound by 557 meV, and its mass is 51. With the band's anisotropy, the coupling adds to the polaron's mass, to first order, as α = 8.14 would in a round band. By direction and band, the masses run from about 1.0 to 13 or more, so one mass stands for them only roughly. The polaron's binding and mass are unsure, since so strongly coupled a carrier may well trap itself and hop, which a large polaron's model doesn't describe. None of these numbers for the holes counts as a value, since in some directions their band turns back short of the energy at which its mass is fitted, so that the fitted masses jump from one direction to the next.", "Each band within 0.12 eV of an edge is calculated out to 0.4 Å⁻¹ from it, and interpolated smoothly between the calculated directions. The conductivity mass is from the carriers' mean squared speed in those bands, by Boltzmann's weights. Their kT is set to two fifths of the phonons' energy, so that a parabolic band's current would be carried at that energy.", "For the coupling and the range of masses, a band is taken as a parabola in each direction, which understates α and the polaron's mass where it flattens further out. Where it doesn't reach the phonons' energy, the parabola is fitted where it comes nearest to that, and is rough. In the coupling, a split-off band counts by its Boltzmann factor at 300 K, or is left out if it's over 0.04 eV away and flat in some direction. A polaron's mass is the conductivity mass times the factor that Feynman's whole solution gives for the ellipsoid that best fits its band."]}, "run_times": {"this_property": ["r²SCAN DFPT Γ-point phonons, permittivity and Born charges with their ground state (15 atoms, 81 k-points, further k-points of its own for the field's response): 17 s on 16 vCPUs (Intel Xeon).", "r²SCAN single point with band energies, 5 runs (15 atoms, 81 k-points): from 7 s (bands at 1 k-point) to 13 s (bands at 77 k-points) on 4 vCPUs (Intel Xeon), summing to 43 s.", "r²SCAN single point with band energies (15 atoms, 81 k-points, bands at 393 k-points): 18 s on 16 vCPUs (Intel Xeon).", "Together these used 12 vCPU-minutes."]}}